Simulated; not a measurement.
{"formula": "Ce4Fe3B6", "space_group": "R-3m", "property": "electric field gradients and quadrupole couplings", "method": {"name": "r²SCAN", "program": "dft", "known_error": "In our tests on 74 crystals, none a known magnet or with a U, 83 quadrupole couplings lay typically 10% from the measured ones, but small ones can be far off, and in four salts with nearly degenerate d orbitals Fe's Mössbauer splittings were mostly 1.6 to 3 times too large."}, "notes": ["The gradients are for atoms at rest. Vzz is the tensor's principal value of largest size. A coupling is the size of eQVzz/h, for the isotope's tabulated quadrupole moment Q (Stone, IAEA, INDC(NDS)-0833, 2021). A site's number counts its element's sites in the structure's order.", "Spin–orbit coupling is left out, which can move the gradients at and beside Ce. In our tests it moved some heavy elements' by next to nothing, and Bi's in Bi₂Se₃ by over half.", "The gradients are those of the magnetic state, whose order, uneven filling of the orbitals or slight distortion can give a site a gradient or an asymmetry that the structure's symmetry forbids. Where it makes a site's atoms differ, the largest is given. An NQR line leaves out the hyperfine field of that order, which would split it.", "The remaining notes are on the crystal's structure and ground state.", "r²SCAN leaves the 4f electron of trivalent Ce at the Fermi level, which can make an insulator a metal. A partly filled 4f shell has several states in r²SCAN, and a calculation can end in one that is up to 0.1 eV per atom above the lowest. r²SCAN puts the magnetic metals Cr, Fe and Co too low in energy beside many of their compounds, so one that has been made can seem unstable, most of all where that element is among its competing phases.", "r²SCAN can give a metal moments that are too large, or that the real one lacks, and can choose the wrong order."], "caution": "Some of these results are doubtful; see the notes after them.", "values": {"sites": {"Ce1": {"Vzz_1e21_V_per_m2": null}, "Ce2": {"Vzz_1e21_V_per_m2": null}, "Fe1": {"Vzz_1e21_V_per_m2": -10.3, "asymmetry": 0.0}, "Fe2": {"Vzz_1e21_V_per_m2": -0.64, "asymmetry": 0.0}, "B": {"Vzz_1e21_V_per_m2": 0.52, "asymmetry": 0.11, "Vzz_axis": "along c", "isotope": "11B", "quadrupole_coupling_size_MHz": 0.514, "highest_NQR_line_MHz": 0.258}}}, "structure": {"cell": {"a": 5.264, "c": 22.427}, "sites": [["Ce", "6c", 0, 0, 0.2591], ["Ce", "6c", 0, 0, 0.4071], ["Fe", "3a", 0, 0, 0], ["Fe", "6c", 0, 0, 0.1117], ["B", "18g", 0.3319, 0, 0.5]], "relaxed_in": "r²SCAN", "starting_structure": "a calculated one from the Materials Project"}, "ground_state": {"method": "r²SCAN", "program": "dft", "energy_above_hull_meV_per_atom": 18, "magnetic_order": "antiferromagnetic"}, "notes_on_the_results": {"notes": ["In 10²¹ V/m², Vzz comes out as −6.01 (asymmetry 0.00) at Ce1 and −5.74 (asymmetry 0.00) at Ce2. That isn't given as a value, since the f shell may be partly filled, and this calculation can't be relied on for which of its orbitals are filled.", "Among the atoms of B, Vzz lies along 3 different directions.", "By Löwdin's projections, B's p orbital along the axis of Vzz holds 0.84 electrons, and the two across it 0.86 each on average. These counts move charge from anions to cations, so they compare only between sites with like neighbours, and to about 0.03 electron. In our tests an imbalance of under 0.2 electron followed the gradient poorly.", "At Fe1 and Fe2, a coarser mesh of k-points may change the gradient by up to a quarter, or by 0.04 × 10²¹ V/m² where it is small."]}, "run_times": {"this_property": ["r²SCAN single point with electric field gradients, 2 runs (26 atoms, spin-polarised): 55 s (169 k-points) and 93 s (392 k-points) on 16 vCPUs (AMD EPYC).", "r²SCAN single point (26 atoms, 392 k-points, spin-polarised): 2.1 min on 16 vCPUs (AMD EPYC).", "Together these used 73 vCPU-minutes."]}}